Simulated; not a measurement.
{"formula": "Rb2TeCl6", "space_group": "Fm-3m", "property": "lattice thermal conductivity", "of": {"temperature_K": 300}, "method": {"name": "the phonons' Boltzmann equation with three-phonon, four-phonon and isotope scattering, and wave-like tunnelling between branches, on forces from r²SCAN+rVV10", "program": "The DFT code, phono3py 4.13 and FourPhonon 1.3, with our own scripts for the force constants", "known_error": "In our tests near 300 K, some in PBEsol, crystals that were too anharmonic for this method or had imaginary modes came out at 0.3 to 4 times the measured value."}, "notes": ["Wavevectors q are in the reciprocal axes of the conventional cell.", "The values leave out spin–orbit coupling.", "The remaining notes are on the crystal's structure and ground state.", "The gap of a halide in r²SCAN+rVV10 is typically 25 to 35% too narrow, by our tests.", "With spin–orbit coupling a gap in r²SCAN+rVV10 is usually too narrow, so it needn't be nearer the real one than the gap without."], "caution": "Some of these results are doubtful; see the notes after them.", "values": {"conductivity_W_per_m_K": null}, "structure": {"cell": {"a": 10.145}, "sites": [["Rb", "8c", 0.25, 0.25, 0.25], ["Te", "4a", 0, 0, 0], ["Cl", "24e", 0.2507, 0, 0]], "relaxed_in": "r²SCAN+rVV10", "starting_structure": "a measured one from the Crystallography Open Database"}, "ground_state": {"method": "r²SCAN+rVV10", "program": "dft", "energy_above_hull_meV_per_atom": 0, "magnetic_order": "none"}, "notes_on_the_results": {"notes": ["The conductivity isn't settled, since at 300 K the calculated widths of its phonons are on average 27.9% of their frequencies, counting none as over 100%, and we trust this perturbation theory only up to 8%. Without four-phonon scattering, whose calculated rates are unsure once they are so high, the mean width would be 15.9%. The fitted force constants give no imaginary phonon.", "The solution itself came to 0.30 W/(m K), as a mean over directions. That and the figures below may be far off, and count as no values. In our tests, crystals that were too anharmonic mostly came out at 0.4 to 0.9 times their measured conductivities, but CuI at 4 times. The force constants were fitted to the forces in 56 randomly displaced supercells, with Born charges found by perturbation theory with r²SCAN.", "The heat capacity is 1.37 MJ/(m³ K). In displacements as large as classical thermal motion's, the cubic forces are 22% of the harmonic ones. The strongest bonds set that figure, which says little of a loosely held atom. Over all the modes, most of which carry little heat, the phonons' widths are on average 27.9% of their frequencies, and would be 15.9% without four-phonon scattering. Four-phonon collisions make 38% of the scattering of those that carry the heat.", "Half of the heat is carried by phonons below 65 cm⁻¹, and nine tenths below 275, in a spectrum that reaches 307 and whose widest gap runs from 147 to 228. Half is carried by free paths of over 0.65 nm, in modes that hold 7.7% of the heat capacity. Half is carried by phonons that are faster than 1.4 km/s, and half by those that live longer than 0.47 ps. These medians follow whichever modes still carry the heat, so more scattering can raise them.", "By frequency, in steps of 50 cm⁻¹ from zero, the shares of the heat are 43, 12, 12, 0, 21 and 11%, with 1% above 300. By branch, counted from the lowest at each wavevector, the first 6 carry 8, 15, 8, 4, 3 and 7%, and the other 21 together 55%.", "These are the 8 modes with the largest shares of the heat on this mesh of 1,331 wavevectors, each with its number of equivalent wavevectors, its frequency, speed and lifetime, and their joint share: branch 2 at q = (2/11, 2/11, 0), ×12, 16 cm⁻¹, 1.8 km/s, 2.7 ps, 1.5%; branch 2 at q = (3/11, 1/11, 1/11), ×24, 17 cm⁻¹, 1.6 km/s, 1.9 ps, 1.5%; branch 4 at q = (2/11, 0, 0), ×6, 17 cm⁻¹, 2.8 km/s, 1.7 ps, 1.4%; branch 2 at q = (1/11, 1/11, 1/11), ×8, 8 cm⁻¹, 1.6 km/s, 3.4 ps, 1.2%; branch 1 at q = (1/11, 1/11, 1/11), ×8, 8 cm⁻¹, 1.6 km/s, 3.4 ps, 1.2%; branch 23 at q = (7/11, 5/11, 3/11), ×48, 236 cm⁻¹, 1.8 km/s, 0.76 ps, 1.1%; branch 2 at q = (3/11, 3/11, 1/11), ×24, 23 cm⁻¹, 1.7 km/s, 1.2 ps, 1.0%; branch 6 at q = (3/11, 3/11, 1/11), ×24, 38 cm⁻¹, 2.5 km/s, 0.54 ps, 1.0%. The modes nearest Γ also stand for the longer waves that the mesh misses, so their shares, and those of the lowest frequencies, depend on the mesh. The four-phonon rates are sampled at random, so the lifetime and share of a mode that is scattered mostly that way can be far off.", "It would be 42% higher without four-phonon scattering, 1% higher with one isotope of each element, and the same by relaxation times, which treat every collision as resisting the flow. Tunnelling between modes gives 60% of it, or 0.18 W/(m K), which is left out of the shares of the heat above. In grains of 100 nm, whose walls scatter every phonon, it is 0.30 W/(m K), or 100% as much. That includes 0.18 W/(m K) of tunnelling, which was calculated again with the walls' scattering added to the modes' widths. Of the heat in those grains, tunnelling aside, half is carried below 65 cm⁻¹ and nine tenths below 275, and the lowest three branches carry 30%. Tunnelling isn't calculated again for the mean values without four-phonon scattering and with one isotope of each element, but is held at 0.18 W/(m K).", "By the fitted force constants, the lowest optical mode at Γ is 14 cm⁻¹, with 100% of its kinetic energy on Cl; and the lowest mode of the waves that double the cell, at X, is 17 cm⁻¹, moving the atoms mostly across the wavevector, with 100% of its kinetic energy on Cl. Under 40 cm⁻¹ the fit can be off by tens of cm⁻¹, and can hide a weak instability. A mode can be low because its atoms are heavy, so these shares needn't show which atom is held most loosely.", "At 300 K its phonons are strongly damped. Heat then also shifts their frequencies, which is left out, and can change the value by a third or more.", "A separate calculation of its harmonic spectrum, by frozen waves, found no imaginary mode at its own wavevectors.", "The remaining notes are on the crystal's structure and ground state.", "Only estimates put some other structures of this formula higher, so one may still be lower. They rest on stored DFT results in the DFT code's r²SCAN, shifted by a fit to the scale of the DFT code's r²SCAN+rVV10. Only the shift depends on structures that a learned potential relaxed."]}, "run_times": {"this_property": ["Drawing of randomly displaced supercells: 1 s on 4 vCPUs (Intel Xeon).", "r²SCAN+rVV10 single point, 40 runs: from 11 s (27 atoms, 4 k-points) to 20 s (36 atoms, 4 k-points) on 4 vCPUs (AMD EPYC), summing to 10 min.", "r²SCAN+rVV10 single point, 20 runs: from 4 s (45 atoms, 4 k-points) to 14 s (45 atoms, 2×2×2 k-mesh) on 16 vCPUs (AMD EPYC), summing to 2.8 min.", "r²SCAN DFPT permittivity and Born charges with their ground state (9 atoms, 4×4×4 k-mesh, further k-points of its own for the field's response): 20 s on 4 vCPUs (AMD EPYC).", "phono3py and FourPhonon, phonon Boltzmann transport with three-phonon scattering and randomly sampled four-phonon processes, after a fit of force constants to given forces (9 atoms, 1,331 three-phonon q-points): 5.5 min on 16 vCPUs (Intel Xeon).", "Together these used 2.9 vCPU-hours."]}}